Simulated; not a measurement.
{"formula": "C12H12BrP", "space_group": "C2/m", "property": "band gap under pressure", "method": {"name": "r²SCAN+rVV10, from cells of slightly less and more volume with the shape and atoms relaxed, at 0 K", "program": "dft", "known_error": "In our tests of r²SCAN on nine mostly stiff crystals without moments, the gap's dE/d ln V was on average 1.0 eV from the measured one and its dE/dP 7 meV per GPa, though a soft crystal's error per GPa can be many times that."}, "notes": ["Its molecules, chains or layers are only weakly bound to one another, so the modulus, and any slope per GPa, is rough.", "The remaining notes are on the crystal's structure and ground state.", "In a crystal of molecules, the gap in r²SCAN+rVV10 was typically 35 to 45% narrower than by G₀W₀ in our tests."], "caution": "Some of these results are doubtful; see the notes after them.", "structure": {"cell": {"a": 16.668, "b": 7.392, "c": 9.522, "beta": 105.47}, "sites": [["C", "4i", 0.0755, 0, 0.2674], ["C", "4i", 0.0766, 0, 0.6666], ["C", "4i", 0.2591, 0, 0.7875], ["C", "4i", 0.3913, 0, 0.036], ["C", "8j", 0.038, 0.1637, 0.2851], ["C", "8j", 0.0382, 0.1644, 0.6816], ["C", "8j", 0.1421, 0.3367, 0.0256], ["C", "8j", 0.2085, 0.3357, 0.15], ["H", "4i", 0.136, 0, 0.245], ["H", "4i", 0.4437, 0, 0.1322], ["H", "8j", 0.0693, 0.2903, 0.2771], ["H", "8j", 0.0673, 0.2909, 0.6639], ["H", "8j", 0.1159, 0.21, 0.9768], ["H", "8j", 0.1797, 0.1615, 0.5494], ["H", "8j", 0.2348, 0.2093, 0.2], ["P", "4i", 0.1752, 0, 0.6251], ["Br", "4i", 0.3228, 0, 0.4513]], "relaxed_in": "r²SCAN+rVV10", "starting_structure": "a measured one from the Crystallography Open Database"}, "values": {"gap_slope_with_pressure_meV_per_GPa": 3.2, "gap_slope_with_log_volume_eV": -0.03, "least_direct_gap_slope_with_log_volume_eV": -0.03, "hydrostatic_bulk_modulus_GPa": 11.0}, "ground_state": {"method": "r²SCAN+rVV10", "program": "dft", "energy_above_hull_meV_per_atom": 174, "band_gap_eV": 3.18, "magnetic_order": "none"}, "notes_on_the_results": {"notes": ["With 2% less and more volume (steps of 0.02 in ln V), and the shape and atoms relaxed, the pressure changes by +0.24 and −0.20 GPa, which is a bulk modulus of 11.0 GPa. Each 1% of volume changes a by 0.19%, b by 0.27% and c by 0.59%, and the angles too.", "The r²SCAN+rVV10 gap changes by 0 meV when squeezed and by −2 meV when stretched, so dE/d ln V is −0.03 eV and dE/dP is 3.2 meV per GPa. The two sides differ, so that slope is rough.", "The gap stays direct, so the least direct gap has nearly the same slope.", "Its elastic constants didn't settle whether the structure is mechanically stable, and these results are for it with its symmetry kept.", "A slope of under 1 eV in the volume is within the method's error, so even its sign is unsure."]}, "run_times": {"this_property": ["r²SCAN+rVV10 relaxation in a fixed cell, 9 runs (52 atoms, 72 k-points): from 21 s (1 step) to 51 s (5 steps) on 16 vCPUs (Intel Xeon), summing to 4.8 min.", "r²SCAN+rVV10 single point with band energies, 3 runs (52 atoms, 3×3×3 k-mesh, bands at 26 k-points): 15 to 20 s each on 16 vCPUs (Intel Xeon), summing to 51 s.", "Together these used 91 vCPU-minutes."]}}